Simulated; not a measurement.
{"formula": "CmAuAl4Ge2", "space_group": "R-3m", "property": "relaxed structure and formation energy", "method": {"name": "r²SCAN", "program": "dft", "known_error": "On compounds of Pa to Cm in our tests, with or without rVV10, it missed over 50 measured formation enthalpies by 0.07 to 0.08 eV per atom and 147 volumes by 2.2% on average."}, "notes": ["DFT took every step of the relaxation. No distortion of lower symmetry was looked for, except any that an order of spins or orbitals brings, so the crystal may be unstable against one.", "The values with spin–orbit coupling rest on a further run, with no atom moved and the spins started along c. All the others leave it out. With Pa to Cm we haven't tested the coupling's effect on the formation energy against measurement, and it can differ much between functionals and between programs.", "The hull is built from a list of measured and predicted phases of these elements, in the same method. Most of those were relaxed by a learned potential and then loosely by DFT, which in a few left the potential's cell as it was.", "In our tests the cohesive energies of 22 transition metals missed by 0.4 eV per atom on average, and a compound carries its elements' errors in proportion.", "In our tests the cohesive energies of Th to Cm missed by up to 1 eV per atom.", "The density takes Cm's mass number as 247.", "The states at the Fermi level are averaged over about 0.1 eV.", "A label such as Al1 counts that element's sites, in the structure's order.", "Our list of phases has no other structure of this formula, so none was compared.", "Nearly all the compounds of Cm from which the hull is built are copies of like elements' compounds, so a missing competing phase is likelier than usual.", "Curium has no stable isotope, so this crystal is radioactive.", "r²SCAN can choose the wrong magnetic order in a metal."], "caution": "Some of these results are doubtful; see the notes after them.", "structure": {"cell": {"a": 4.22, "c": 31.225}, "sites": [["Cm", "3a", 0, 0, 0], ["Au", "3b", 0, 0, 0.5], ["Al", "6c", 0, 0, 0.1921], ["Al", "6c", 0, 0, 0.4175], ["Ge", "6c", 0, 0, 0.2766]], "relaxed_in": "r²SCAN", "before_relaxation": {"source": "a calculated one, made by putting other elements into a structure from the Materials Project or the Crystallography Open Database, with its cell estimated from like compounds, by learned potentials and a fit to DFT's volumes", "space_group": "R-3m", "cell": {"a": 4.236, "c": 30.986}, "sites": [["Cm", "3a", 0, 0, 0], ["Au", "3b", 0, 0, 0.5], ["Al", "6c", 0, 0, 0.1924], ["Al", "6c", 0, 0, 0.4166], ["Ge", "6c", 0, 0, 0.2771]]}}, "values": {"formation_energy_eV_per_atom": -0.481, "energy_above_hull_meV_per_atom": 0, "cohesive_energy_eV_per_atom": 4.15, "band_gap_eV": 0.0, "states_at_fermi_level_per_eV_per_atom": 0.18, "unenhanced_sommerfeld_coefficient_mJ_per_K2_per_mol_of_atoms": 0.43, "density_g_per_cm3": 7.21, "volume_Å3_per_atom": 20.07, "magnetic_order": "ferromagnetic", "kind_of_order_is_decided_in_this_method": false, "net_moment_μB_per_formula_unit": 7.11, "formation_energy_with_spin_orbit_eV_per_atom": -0.495, "band_gap_with_spin_orbit_eV": 0.0, "states_at_fermi_level_with_spin_orbit_per_eV_per_atom": 0.19, "dimensions_of_bonding": 3, "is_polar": false, "nearest_neighbours_Å": {"Au–Al": 2.56, "Al–Ge": 2.58, "Cm–Ge": 3.01}, "neighbours": {"Cm": "6 Ge at 3.01 Å [octahedron]", "Au": "8 Al (6 at 2.56 and 2 at 2.58 Å) [cube]", "Al1": "3 Au at 2.56 Å, 1 Ge at 2.64 Å and 6 Al (3 at 2.91 and 3 at 3.02 Å)", "Al2": "1 Au at 2.58 Å, 3 Ge at 2.58 Å and 3 Al at 3.02 Å", "Ge": "4 Al (3 at 2.58 and 1 at 2.64 Å) and 3 Cm at 3.01 Å"}, "shortest_distances_of_other_pairs_Å": {"Cm–Al": 3.58}, "lowest_mixture_of_other_formulas": [{"formula": "CmAl2Ge2", "space_group": "P-3m1", "share_of_atoms": 0.625, "formation_energy_eV_per_atom": -0.439, "structure_is_by_analogy": true}, {"formula": "AuAl2", "space_group": "Fm-3m", "share_of_atoms": 0.375, "formation_energy_eV_per_atom": -0.483, "structure_is_from": "the Materials Project"}], "energy_above_that_mixture_meV_per_atom": -26}, "notes_on_the_results": {"notes": ["The formation energy is relative to antiferromagnetic distorted double hcp Cm, fcc Au, fcc Al and diamond Ge.", "The relaxed crystal is itself among the listed phases, one built by analogy with a form of CeAuAl₄Ge₂.", "The magnetic order is undecided, since the lowest states are too close to rank with confidence.", "Its electrons could fill whole bands, but these overlap the next by at least 1.62 eV."]}, "run_times": {"relaxation_and_ground_state": ["r²SCAN single point, 5 runs (8 atoms, spin-polarised): from 8 s (64 k-points) to 31 s (512 k-points, light settings) on 4 vCPUs (AMD EPYC), summing to 1.7 min.", "r²SCAN single point, 10 runs (spin-polarised): from 10 s (16 atoms, 169 k-points, light settings) to 74 s (32 atoms, 256 k-points, light settings) on 16 vCPUs (AMD EPYC), summing to 3.7 min.", "r²SCAN relaxation (8 atoms, 338 k-points, spin-polarised, 5 steps): 31 s on 16 vCPUs (AMD EPYC).", "r²SCAN single point with band energies (8 atoms, 722 k-points, bands at 165 k-points, spin-polarised): 15 s on 16 vCPUs (AMD EPYC).", "r²SCAN single point with density of states (8 atoms, 121 k-points, 968-point k-mesh for the density of states, spin-polarised): 8 s on 16 vCPUs (AMD EPYC).", "r²SCAN+SOC single point with density of states (8 atoms, 121 k-points, 968-point k-mesh for the density of states): 29 s on 16 vCPUs (AMD EPYC).", "Together these used 87 vCPU-minutes."]}}